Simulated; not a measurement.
{"formula": "CsAuPSe2S", "space_group": "C2/m", "property": "Mössbauer parameters", "of": {"nucleus": "197Au"}, "method": {"name": "r²SCAN+rVV10", "program": "dft", "known_error": "Those of linear gold(I) were 11 to 38% too small, and those of square-planar gold(III) up to 1.9 mm/s off, most of all where the measured one is near zero."}, "notes": ["Spin–orbit coupling is left out, which can move the gradients at and beside Au. In our tests it moved some heavy elements' by next to nothing, and Bi's in Bi₂Se₃ by over half.", "The line was fitted to shifts from −1.47 to +2.45 mm/s, so one outside that range may be further off.", "The remaining notes are on the crystal's structure and ground state.", "The gap in r²SCAN+rVV10 is typically 20 to 30% too narrow, by our tests."], "structure": {"cell": {"a": 12.617, "b": 7.316, "c": 8.141, "beta": 112.42}, "sites": [["Cs", "4i", 0.2038, 0, 0.7573], ["Au", "4g", 0, 0.2457, 0], ["P", "4i", 0.4751, 0, 0.351], ["Se", "8j", 0.0668, 0.248, 0.3202], ["S", "4i", 0.3063, 0, 0.2296]], "relaxed_in": "r²SCAN+rVV10", "starting_structure": "a calculated one from the Open Quantum Materials Database"}, "values": {"sites": {"Au": {"isomer_shift_mm_per_s": null, "quadrupole_splitting_mm_per_s": -5.21, "Vzz_1e21_V_per_m2": -49.1, "asymmetry": 0.06, "Vzz_axis": "towards a neighbouring Se"}}}, "ground_state": {"method": "r²SCAN+rVV10", "program": "dft", "energy_above_hull_meV_per_atom": 0, "magnetic_order": "none"}, "notes_on_the_results": {"notes": ["The parameters are for atoms at rest. Velocities are for the γ ray of 77.3 keV. The splitting has the sign of eQVzz, for the ground level's tabulated quadrupole moment Q of +547 mb (Stone, IAEA, INDC(NDS)-0833, 2021).", "At Au the isomer shift comes out as +2.53 mm/s.", "By Löwdin's projections in the DFT code, Au's d orbitals hold 9.71 electrons, and dxy + dx²−y² − (dxz + dyz)/2 − dz² is +0.22, with z along the axis of Vzz. These counts move charge from anions to cations, so they compare only between sites with like neighbours, and to about 0.03 electron. A positive imbalance makes Vzz more positive, but uneven p orbitals, which aren't counted, often outweigh it.", "The isomer shift is against a source in Pt, from the density at the nucleus by a straight line that is fitted to the measured shifts of 12 sites. It misses those by nearly a fifth of their range, so the shift isn't given as a value."]}, "run_times": {"this_property": ["r²SCAN+rVV10 single point with electric field gradients (12 atoms, 5×5×5 k-mesh): 76 s on 4 vCPUs (Intel Xeon).", "r²SCAN+rVV10 single point (12 atoms, 5×5×5 k-mesh): 22 s on 16 vCPUs (Intel Xeon).", "Together these used 11 vCPU-minutes."]}}